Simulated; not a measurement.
{"formula": "NiZnBi", "space_group": "P2_1/m", "property": "electric field gradients and quadrupole couplings", "method": {"name": "r²SCAN", "program": "our DFT code", "known_error": "In our tests on 74 crystals, 83 quadrupole couplings of various elements lay typically 10% from the measured ones, and within 25% four times in five, though small ones can be far off."}, "notes": ["The gradients are for atoms at rest. Vzz is the tensor's principal value of largest size. A coupling is the size of eQVzz/h, for the isotope's tabulated quadrupole moment Q (Stone, IAEA, INDC(NDS)-0833, 2021, and for Bi arXiv:2503.19488). The gradients are calculated with harder PAW data than usual, which can change the gradients at elements other than Bi by about a tenth.", "Spin–orbit coupling is left out, which can move the gradients at and beside Bi. In our tests it moved some heavy elements' by next to nothing, and Bi's in Bi₂Se₃ by over half.", "The gradient at Ni is less sure than the known error says. In our repeats of gradients over 0.3 × 10²¹ V/m² that passed our other checks, our DFT code's and VASP's sizes differed by over a quarter at 17 of 48 sites of Ni and 12 of 44 of Ir, against 4% of all others."], "caution": "Some of these results are doubtful; see the notes after them.", "values": {"sites": {"Ni": {"Vzz_1e21_V_per_m2": 3.48, "asymmetry": 0.06, "isotope": "61Ni", "quadrupole_coupling_size_MHz": 13.6, "highest_NQR_line_MHz": 6.82}, "Zn": {"Vzz_1e21_V_per_m2": 10.2, "asymmetry": 0.05, "isotope": "67Zn", "quadrupole_coupling_size_MHz": 30.0, "highest_NQR_line_MHz": 9.0}, "Bi": {"Vzz_1e21_V_per_m2": -22.9, "asymmetry": 0.86, "Vzz_axis": "at 23° to its shortest bond (to Ni)", "isotope": "209Bi", "quadrupole_coupling_size_MHz": 233, "highest_NQR_line_MHz": 36.5}}}, "structure": {"cell": {"a": 5.028, "b": 4.174, "c": 5.397, "beta": 106.76}, "sites": [["Ni", "2e", 0.0926, 0.25, 0.3831], ["Zn", "2e", 0.6337, 0.25, 0.4869], ["Bi", "2e", 0.2085, 0.25, 0.9026]], "relaxed_in": "r²SCAN", "starting_structure": "a calculated one from the Alexandria database"}, "ground_state": {"method": "r²SCAN", "program": "our DFT code", "energy_above_hull_meV_per_atom": 134, "magnetic_order": "none"}, "notes_on_the_results": {"notes": ["By Löwdin's projections, Bi's p orbital along the axis of Vzz holds 1.27 electrons, and the two across it 1.12 each on average. These counts move charge from anions to cations, so they compare only between sites with like neighbours, and to about 0.03 electron. In our tests an imbalance of under 0.2 electron followed the gradient poorly.", "At Ni and Zn, a coarser mesh of k-points may change the gradient by up to a quarter, or by 0.04 × 10²¹ V/m² where it is small.", "Where the asymmetry is near 1, Vzz's sign and axis say little."]}, "run_times": {"this_property": ["Our DFT code, r²SCAN single point with electric field gradients, 2 runs (6 atoms, 800 eV cutoff): 60 s (3,520 k-points) and 61 s (1,728 k-points) on 16 vCPUs.", "Our DFT code, r²SCAN single point (6 atoms, 810 k-points): 61 s on 4 vCPUs (Intel Xeon).", "Together these used 36 vCPU-minutes."]}}